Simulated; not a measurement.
{"film": "IrSi", "face": "IrSi(011)", "precursor": "IrF6", "co_reactants": ["Si2Cl6", "H2"], "about": "A calculated cycle of thermal atomic layer deposition (ALD), in growth on one face of the film itself, so it says nothing of nucleation on another material. Its values are calculated, and use a measurement only where they say so. The precursor and the process may never have been tried, and volatility wasn't calculated. * marks an adsorbed species, (g) a gas and (s) a solid. Formulas show which atoms are joined, and no multiple bonds.", "caveat": "In rev-vdW-DF2's tests of this slab with Cl, CO and an adatom, a finer k-mesh than the energies' moved an energy of adsorption by up to 0.03 eV (1.6%), and more held layers by 0.07 eV (4.1%), where the percentages are of those energies' mean size.", "series": ["Thermal ALD on IrSi(011) with Si2Cl6 and then H2, in which the metal's precursor changes", "Thermal ALD on IrSi(011) from IrF6, in which the co-reactant changes", "Thermal ALD from IrF6 and Si2Cl6 and then H2, in which the film or its face changes"], "conditions": "IrF6 at 10 Pa for 2 s, then Si2Cl6 at 100 Pa for 10 s, then H2 at 100 Pa for 10 s, each followed by 5 s in vacuum.", "method": {"slab": "The slab was cut from the crystal at rev-vdW-DF2's lattice (a = 5.556, b = 3.295, c = 6.265 Å), and is 7.4 Å thick, with its lowest 50% of atoms held and Si outermost. In rev-vdW-DF2 it had the lowest surface energy, by only 1 to 3%, of 38 endings of 9 low-index faces that aren't polar, each in its smallest cell, at chemical potentials midway between those of the film's equilibria with its two neighbouring solids.", "dft": "Plane-wave PAW DFT in our DFT code. Each adsorbed fragment and each step was calculated alone on a slab about 11 to 14 Å wide. Learned potentials proposed poses and paths, and rev-vdW-DF2 gave the structures and the adsorbates' harmonic vibrations. r²SCAN+rVV10, optB88-vdW and RPBE are single points on those. optB88-vdW is close kin to rev-vdW-DF2, so their agreement shows little. RPBE has no dispersion, and can leave a molecule unbound on those structures, which acts as a false barrier to its landing, so its kinetics means little for bulky precursors.", "network": "The steps were listed by rule: the loss of each ligand, the scissions of small fragments, chosen transfers of H and of ligands, and the ways to volatile products. A step outside that list may be faster. A metal complex or silane that any of our cycles doses is taken only in the pose in which it lands, even where a step makes it on the face. Some have a form that is lower by 0.2 to about 2 eV, so such a step can be far too slow.", "rates": "Harmonic transition-state theory, on the adsorbates' own modes less a saddle's lowest, with those under 50 cm⁻¹ raised to that, and ideal gases with their full entropy. There's no tunnelling, and equivalent paths count once. Diffusion and a molecule's landing in its adsorbed state are assumed to have no barrier. An atom joins or leaves a solid, with no barrier, as a bare adatom. On a flat face a lone one usually lies well above the solid, so the last ligand may leave more easily at a real step or island. A metal atom can also do so with one of the face's O, as at a kink, and in a further run with one halogen. Either can give etching, which may or may not be real. Where DFT's layers of a compound film's own elements, or of Al or Zn, gather into islands, atoms also pass straight between those and the solids, which can speed etching as well as growth, though a step's values are a lone adatom's. Other atoms first have to leave theirs.", "simulation": "Our own mean-field rate equations, with 15 sites a nm² and nothing fitted to measurements, ran from the clean face for up to 100 cycles. Residues can go on building up for thousands, so even a growth that isn't marked as still changing may later fall, or stop. By-products never return, one with a metal, Si or B but no C or H leaves no faster than its vapour pressure in that functional allows (where it isn't also a reactant, and the calculated solids and 100 Pa of O2 can make it up; RPBE's is often many powers of ten above the others', and can give false etching), and the face keeps its structure. In a cycle, residues stay on top and block the face, and a solid that their chemical potentials favour is only noted. The precursor was also run by itself, on the steps that all its cycles on this face share, and once more with its metal's carbides, nitrides, oxides and phosphides free to grow and one atomic layer of the film within reach. Any carbon of its own can also become graphite, with no barrier, in a third such run, and in no other. In those three its own O, and its N except on a nitride, are crowded as its other fragments are. No other solid has a surface of its own, so the model can miss the growth of an oxide that ends a real window. The cycles ended sooner only where they repeated exactly, or were very slow to integrate. Any others are marked as still changing if their deposit varied by over 5% plus 0.005 atoms a nm² in the last 30, unless they swing. A swing's mean can depend on the time steps. The metal and each calculated compound of the film's two elements can grow, with no barrier to nucleation or to mixing, though a bare metal atom reaches a compound only through its pure solid, and one atomic layer of the earlier film can react in each cycle, or in the whole of a reactant's run by itself. Many windows rest on that depth. Si or B that nothing takes up stays adsorbed, so its dose limits itself by assumption. Bare foreign adatoms that are under 1e-20 a site name no solid, unless the face also holds islands of them, or bare carbon chains. A gas whose solids weren't calculated is assumed to have another halide's vapour pressure: IrCl3 takes IrI3's. In rev-vdW-DF2 at 300 °C, 37 pairs of one metal's like chlorides, bromides and iodides, of which at least one was under 100 Pa, differed by a mean 0.8 powers of ten (6% of the free energy of vaporisation), and Mo's and Rh's fluorides by up to 4.", "crowding": "A fragment's binding weakens as in DFT's layers of it, or of one with the same two or more atoms other than H, and steeply beyond the densest, which a small cell can make too sharp for a large ligand. Any other, and NH3, is raised by the layer's spreading pressure times its van der Waals footprint, and if it's volatile by at most its binding. Any attraction in DFT's layers is left out, unless single atoms gather into islands. A gas with a calculated vapour pressure counts as volatile above 1e-4 Pa, a sharp switch that can itself start or stop the growth. Only this cycle's own layers lend their curves, so another cycle on this face may crowd the same fragment differently. A molecule that may lie on top of the layer takes almost no room, so one that evaporates slowly can pile up past a layer. A metal complex's saddle is raised as its reactants are, and any other by the mean of its two sides. There are no hydrogen bonds between unlike species, so NH3 and H2O are hindered too much. In 5678 of our rev-vdW-DF2 calculations of a fragment or a saddle in a layer of another, made after this rule was chosen, the mean rise was 0.52 eV, and 0.80 eV by this rule, whose mean error was 0.50 eV (77% of the rises' mean size). 40% of those layers were of O, CO, Cl or F, and 75% on pure metals. A full layer can jam, since a step's products need their whole size in it, which can give a false lack of growth. Growth can be very sensitive to those sizes: making one residue 7% smaller cut one cycle's a hundredfold, and giving fragments that differ only in H their own sizes, in place of one, moved some onsets by over 200 K, in several functionals alike. The model also assumes that H crowds only H, that bare metal atoms crowd only each other, that a co-reactant's own O, N, halogen, Si, B, Al or Zn species crowd only each other (but for O beside a halide or oxide precursor), and that all the rest crowd each other. In DFT's layers those groups do crowd each other. The assumption stands in for a real layer's defects and for reactions on top of it, so the groups' amounts can add up to more than a real face holds. One further run has a single group."}, "checks_against_measurements": ["This model missed our pass mark against published processes (70% of each outcome right, and temperatures within 50 K, better than guessing their median and 75% in order). So did an earlier version, whose cases guided its changes. It ran at its own doses, on flat faces, and is fitted to no case, but wasn't built blind to any. Growth counted, self-limited or not, at any temperature that the paper tried, unless one foreign solid stayed favoured. The figures are rev-vdW-DF2's. Its new cases are too few for a pass. Of 6 processes that grew the metal, it grew it in 3, but all of those are just old cases with one more dose. In 6 that grew an oxide or a nitride, it grew no metal, but nothing else either. For 7 precursors, its temperatures of decomposition were a mean 219 K from the published ones (42% of the absolute temperature; +162 K with its sign), or 120 K (23%; +40 K) if their carbon can become graphite, against 85 K for guessing their median. Many of the published ones are only upper bounds, and one is disputed. On the old cases, which are no test of the changes, it grew the metal in 19 of the 24 that did (RPBE in 4, and rev-vdW-DF2 in 2 if every adsorbate crowds every other), and wrongly in 3 of the 11 that didn't. It was off by 78 K (16%; +58 K) in 18 lowest reported temperatures of growth, against 47 K for guessing, and by 267 K (50%; +255 K) in 8 of decomposition, or 126 K (24%; +37 K) with graphite, against 86 K. Temperatures outside 50 to 650 °C count as those ends, and without graphite 9 of the 15 precursors didn't decompose below 650 °C. Most of the processes that grew the metal burn the ligands of Ru, Rh or Ir, and none confirms the model's growth from a chloride, or of a silicide or an aluminide.", "Against the tabulated enthalpies of 26 whole reactions of 12 precursors (halides, carbonyls and RuO₄), for each molecule of precursor, the mean absolute error was 1.57 eV (47% of the mean size) in rev-vdW-DF2, 1.59 (47%) in r²SCAN+rVV10, 1.94 (57%) in optB88-vdW and 1.76 (52%) in RPBE. Every one was too far uphill in every method, so the methods' spread doesn't show this error. VASP repeated three of them in all but RPBE, and was a further 0.05 to 0.36 eV uphill (2% to 13% of the error). In rev-vdW-DF2, 93 differences between them of over 0.3 eV (5.1 on average) were 15% off, and 95% had the right sign. So rev-vdW-DF2 missed our pass mark (0.5 eV and 15%). For 3 that burn two precursors' ligands, the mean absolute error was 5.53 eV (8.9% of the mean size) in rev-vdW-DF2, 4.46 (7.1%) in r²SCAN+rVV10, 5.67 (9.1%) in optB88-vdW and 4.88 (7.8%) in RPBE. So rev-vdW-DF2 missed our pass mark (the same).", "Against 15 barriers of small molecules on Ru, Rh, Ir and NiAl, derived from measurements (three are those of functionals that match molecular beams, one of them RPBE), the mean absolute error was 0.41 eV (46% of the mean size) in rev-vdW-DF2, 0.50 (55%) in r²SCAN+rVV10, 0.35 (39%) in optB88-vdW and 0.16 (18%) in RPBE. On average rev-vdW-DF2 put the 7 from the gas 0.56 eV (77%) too low, the 5 splittings on the surface 0.29 eV (31%) too low and the 3 recombinations 0.28 eV (22%) too high. In rev-vdW-DF2, 29 differences between them of over 0.2 eV (0.87 on average) were 58% off, and 86% had the right sign. So rev-vdW-DF2 missed our pass mark (0.2 eV and 25%, with differences under 50% off and 85% right in sign). RPBE met it. Trends between faces are barely tested. No measured case had a halogen, a precursor or a large ligand, or was on Mo or a silicide.", "Against 9 binding energies of H, O and small molecules on Ru, Rh and Ir, derived from measurements, the mean absolute error was 0.33 eV (29% of the mean size) in rev-vdW-DF2, 0.49 (43%) in r²SCAN+rVV10, 0.33 (29%) in optB88-vdW and 0.29 (25%) in RPBE. In rev-vdW-DF2, all of them were too strong. RPBE's error is mostly that of NH₃ and two alkanes, which it binds too weakly or not at all. In rev-vdW-DF2, 7 differences between them of over 0.2 eV (0.61 on average) were 25% off, and 100% had the right sign. So rev-vdW-DF2 missed our pass mark (0.2 eV and 25%, with differences under 50% off and 85% right in sign). Trends between faces are barely tested. No measured case had a halogen, a precursor or a large ligand, or was on Mo or a compound."], "this_network": {"fragments": 51, "steps": {"with a saddle": 52, "with no saddle on their lowest proposed path": 10, "with an estimated top": 8, "dropped, since a fragment of theirs falls apart by itself": 2, "left out for want of a value": 1}, "layers": 9, "left_out": ["IrF6* + H* → IrF5* + HF*"]}, "how_steps_are_given": "Each functional's list is the reaction energy and the barrier (electronic, in eV), and log10 of the rate constant per second at 200, 300 and 400 °C. All are for the bare face, and count from reactants that lie apart, so crowding changes them. A rate is the constant times each reactant's coverage, and a landing's is for one site at its dose's pressure. The bonds and the prefactor are rev-vdW-DF2's, and the prefactor goes with the electronic barrier at 300 °C. The lists of fastest steps rank only scissions, chosen transfers and desorption, and not additions or most other reverse steps, which may be faster.", "cycle": {"simulation": "rev-vdW-DF2's at 300 °C", "outcome": "self-limited growth, off the film's composition", "its last cycle's balance for each Ir atom, to two figures, without traces but with side reactions, which an endless supply of gas can make huge": "1.1 IrF6(g) + 0.18 Si2Cl6(g) + 2.9 H2(g) → Ir(s) + 0.068 IrF4(g) + 0.35 SiF4(g) + 1.1 HCl(g) + 4.7 HF(g)", "route": "One closed route along that cycle's net flows, for one unit of Ir. Others run beside it, so its net reaction needn't be the balance. On balance this route takes up no Si2Cl6.", "net": {"reaction": "IrF6(g) + 3 H2(g) → Ir(s) + 6 HF(g)", "electronic energy, and free energy at 200, 300 and 400 °C with each gas at 1 bar, in eV": {"rev-vdW-DF2": [-5.99, -7.2, -7.52, -7.85], "r²SCAN+rVV10": [-5.9, -7.11, -7.44, -7.76], "optB88-vdW": [-5.59, -6.8, -7.13, -7.45], "RPBE": [-5.96, -7.17, -7.5, -7.82]}, "agreement": "The functionals agree on the sign at 300 °C, where they differ by up to 0.39 eV, or 5% of its mean size.", "by_other_methods": {"about": "Enthalpy at 298 K, partly from measurement. The gases and the solid's free atoms are in each method, in Gaussians, with rev-vdW-DF2's vibrations. The atoms condense by their elements' measured enthalpies of sublimation (CRC Handbook, 2000), and a compound forms from its elements in rev-vdW-DF2. It has no spin–orbit coupling, whose lowering of a heavy atom would put deposition further downhill. No rate or simulation uses it. Against the tabulated enthalpies of 12 reductions of gaseous halides and oxides by H₂, the mean absolute error was 0.46 eV (20% of the mean size) in ωB97M-V, 0.55 (23%) in ωB97M(2) and 0.35 (15%) in CCSD(T). So ωB97M-V missed our pass mark (0.5 eV and 15%). On the 26 reactions by which the slabs' methods were checked, the mean absolute error was 0.72 eV (21% of the mean size) in ωB97M-V, 0.85 (25%) in ωB97M(2) and 0.32 (9.4%) in CCSD(T). On the 3 that burn ligands, the mean absolute error was 1.68 eV (2.7% of the mean size) in ωB97M-V, 1.68 (2.7%) in ωB97M(2) and 0.32 (2.1%) in CCSD(T) (on the 1 that gave a value). No scored case had Rh or Ir.", "enthalpy_at_25_°C_eV": {"CCSD(T)": -7.9, "ωB97M-V": -7.48, "ωB97M(2)": -7.06}}}, "doses": [{"dose": "IrF6", "sum": "IrF6(g) → Ir(s) + 6 F*", "steps": [{"step": "IrF6(g) → IrF6*", "rev-vdW-DF2": [-4.36, 0.0, 3.7, 3.6, 3.6], "r²SCAN+rVV10": [-4.87, 0.0, 3.7, 3.6, 3.6], "optB88-vdW": [-4.59, 0.0, 3.7, 3.6, 3.6], "RPBE": [-3.42, 0.0, 3.7, 3.6, 3.6]}, {"step": "IrF6* → IrF5* + F*", "rev-vdW-DF2": [-2.66, 0.15, 11.0, 11.2, 11.4], "r²SCAN+rVV10": [-2.9, 0.21, 10.3, 10.7, 10.9], "optB88-vdW": [-2.6, 0.15, 10.9, 11.2, 11.4], "RPBE": [-2.27, 0.3, 9.3, 9.8, 10.2], "bonds_at_the_saddle": "Ir–F 2.05 Å", "log10_prefactor": 12.5}, {"step": "IrF5* → IrF4* + F*", "rev-vdW-DF2": [-1.96, 0.19, 11.0, 11.4, 11.6], "r²SCAN+rVV10": [-2.11, 0.17, 11.2, 11.6, 11.8], "optB88-vdW": [-1.98, 0.17, 11.3, 11.6, 11.8], "RPBE": [-1.95, 0.13, 11.7, 12.0, 12.1], "bonds_at_the_saddle": "Ir–F 2.60 Å", "log10_prefactor": 13.1}, {"step": "IrF4* → IrF3* + F*", "note": "Its lowest proposed path had no saddle. Any further barrier is the height of a pose on that path over the lowest one.", "rev-vdW-DF2": [-1.47, 0.0, 13.0, 13.1, 13.1], "r²SCAN+rVV10": [-1.49, 0.0, 13.0, 13.1, 13.1], "optB88-vdW": [-1.32, 0.0, 13.0, 13.1, 13.1], "RPBE": [-1.79, 0.0, 13.0, 13.1, 13.1], "log10_prefactor": 13.1}, {"step": "IrF3* → IrF2* + F*", "note": "In DFT further bonds parted beyond its top.", "rev-vdW-DF2": [-0.98, 0.13, 12.0, 12.2, 12.3], "r²SCAN+rVV10": [-0.96, 0.2, 11.1, 11.5, 11.8], "optB88-vdW": [-0.93, 0.12, 12.0, 12.2, 12.4], "RPBE": [-1.18, 0.1, 12.2, 12.4, 12.5], "bonds_at_the_saddle": "Ir–F 2.24 Å", "log10_prefactor": 13.3}, {"step": "IrF2* → IrF* + F*", "note": "Its lowest proposed path had no saddle. Any further barrier is the height of a pose on that path over the lowest one.", "rev-vdW-DF2": [-2.05, 0.0, 13.0, 13.1, 13.1], "r²SCAN+rVV10": [-1.99, 0.0, 13.0, 13.1, 13.1], "optB88-vdW": [-2.15, 0.0, 13.0, 13.1, 13.1], "RPBE": [-1.81, 0.0, 13.0, 13.1, 13.1], "log10_prefactor": 13.1}, {"step": "IrF* → Ir* + F*", "rev-vdW-DF2": [-1.06, 6.4, 7.3, 8.0], "r²SCAN+rVV10": [-1.17, 0.41, 7.6, 8.4, 8.9], "optB88-vdW": [-1.05, 0.51, 6.5, 7.5, 8.1], "RPBE": [-0.99, 0.46, 7.0, 7.9, 8.5], "bonds_at_the_saddle": "Ir–F 2.67 Å", "log10_prefactor": 12.0}, {"step": "Ir* → Ir(s)", "reaction_energy_eV": {"rev-vdW-DF2": -1.2, "r²SCAN+rVV10": -1.33, "optB88-vdW": -1.1, "RPBE": -1.08}}]}, {"dose": "H2", "sum": "3 H2(g) + 6 F* → 6 HF(g)", "steps": [{"step": "H2(g) → H2*", "times": "3", "rev-vdW-DF2": [-0.06, 0.0, 5.8, 5.7, 5.7], "r²SCAN+rVV10": [-0.07, 0.0, 5.8, 5.7, 5.7], "optB88-vdW": [-0.07, 0.0, 5.8, 5.7, 5.7], "RPBE": [0.02, 0.02, 5.8, 5.7, 5.7]}, {"step": "H2* → 2 H*", "times": "3", "rev-vdW-DF2": [-0.66, 0.42, 6.4, 7.2, 7.7], "r²SCAN+rVV10": [-0.99, 0.4, 6.6, 7.3, 7.8], "optB88-vdW": [-0.51, 0.43, 6.4, 7.1, 7.7], "RPBE": [-0.48, 0.53, 5.3, 6.2, 6.9], "bonds_at_the_saddle": "H–H 0.79 Å", "log10_prefactor": 10.9}, {"step": "F* + H* → HF*", "times": "6", "rev-vdW-DF2": [1.66, 1.82, -6.1, -2.8, -0.4], "r²SCAN+rVV10": [1.96, 2.06, -8.6, -4.9, -2.2], "optB88-vdW": [1.64, 1.86, -6.6, -3.1, -0.7], "RPBE": [1.52, 1.81, -6.0, -2.7, -0.4], "bonds_at_the_saddle": "F–H 1.08 Å", "log10_prefactor": 13.2}, {"step": "HF* → HF(g)", "times": "6", "rev-vdW-DF2": [0.32, 0.32, 10.9, 11.3, 11.7], "r²SCAN+rVV10": [0.39, 0.39, 10.2, 10.7, 11.2], "optB88-vdW": [0.33, 0.33, 10.8, 11.2, 11.6], "RPBE": [0.13, 0.13, 13.0, 13.1, 13.1], "log10_prefactor": 14.2}]}]}, "competing_reactions": {"fastest_steps_of_each_reactant_and_ligand": {"IrF6*": [{"step": "IrF6* → IrF5* + F*", "values": "as above"}, {"step": "IrF6* + SiCl3* → IrF5* + SiCl3F*", "note": "Its top isn't a converged saddle, but is held where a learned potential's was. In DFT further bonds parted beyond its top.", "rev-vdW-DF2": [-1.17, 0.21, 9.6, 10.0, 10.3], "r²SCAN+rVV10": [-1.23, 0.22, 9.5, 9.9, 10.2], "optB88-vdW": [-1.23, 0.14, 10.4, 10.7, 10.8], "RPBE": [-1.12, 0.59, 5.6, 6.7, 7.5], "log10_prefactor": 11.8}, {"step": "IrF6* + Si* → IrF5* + SiF*", "note": "Its top isn't a converged saddle, but is held where a learned potential's was. In DFT further bonds parted beyond its top.", "rev-vdW-DF2": [-2.47, 0.33, 9.2, 9.8, 10.2], "r²SCAN+rVV10": [-2.68, 0.45, 7.9, 8.7, 9.3], "optB88-vdW": [-2.41, 0.33, 9.2, 9.8, 10.2], "RPBE": [-2.14, 0.33, 9.1, 9.7, 10.2], "log10_prefactor": 12.7}, {"step": "IrF6* → IrF6(g)", "rev-vdW-DF2": [4.36, 4.36, -29.9, -22.0, -16.4], "r²SCAN+rVV10": [4.87, 4.87, -35.3, -26.4, -20.2], "optB88-vdW": [4.59, 4.59, -32.4, -24.0, -18.2], "RPBE": [3.42, 3.42, -19.9, -13.7, -9.4], "log10_prefactor": 16.4}], "Si2Cl6*": [{"step": "Si2Cl6* → Si2Cl6(g)", "rev-vdW-DF2": [0.56, 0.56, 11.6, 12.4, 13.0], "r²SCAN+rVV10": [0.66, 0.66, 10.5, 11.5, 12.2], "optB88-vdW": [0.72, 0.72, 9.9, 11.0, 11.8], "RPBE": [-0.4, 0.0, 13.0, 13.1, 13.1], "log10_prefactor": 17.3}, {"step": "Si2Cl6* → SiCl2SiCl3* + Cl*", "rev-vdW-DF2": [-1.86, 0.68, 5.2, 6.4, 7.3], "r²SCAN+rVV10": [-2.12, 0.74, 4.5, 5.9, 6.8], "optB88-vdW": [-1.63, 0.72, 4.8, 6.1, 7.0], "RPBE": [-1.2, 1.11, 0.7, 2.7, 4.1], "bonds_at_the_saddle": "Si–Cl 2.25 Å", "log10_prefactor": 12.4}, {"step": "Si2Cl6* → 2 SiCl3*", "note": "Its top isn't a converged saddle, but is held where a learned potential's was.", "rev-vdW-DF2": [-2.55, 4.4, 5.8, 6.8], "r²SCAN+rVV10": [-2.87, 0.82, 3.8, 5.3, 6.4], "optB88-vdW": [-2.31, 0.82, 3.8, 5.3, 6.4], "RPBE": [-1.76, 1.14, 0.4, 2.5, 4.0], "log10_prefactor": 12.6}], "H2*": [{"step": "H2* → H2(g)", "rev-vdW-DF2": [0.06, 0.06, 11.8, 11.7, 11.6], "r²SCAN+rVV10": [0.07, 0.07, 11.6, 11.6, 11.5], "optB88-vdW": [0.07, 0.07, 11.7, 11.6, 11.6], "RPBE": [-0.02, 0.0, 12.6, 12.4, 12.2], "log10_prefactor": 12.2}, {"step": "H2* → 2 H*", "values": "as above"}, {"step": "H2* + F* → HF* + H*", "rev-vdW-DF2": [1.0, 1.42, -5.0, -2.5, -0.8], "r²SCAN+rVV10": [0.97, 1.44, -5.2, -2.6, -0.9], "optB88-vdW": [1.13, 1.52, -6.1, -3.4, -1.5], "RPBE": [1.04, 1.54, -6.3, -3.6, -1.7], "bonds_at_the_saddle": "H–H 1.10 Å, H–F 1.16 Å", "log10_prefactor": 10.0}]}, "the_precursor_alone": {"about": "One dose and purge of the precursor on the clean face at 400 °C, in rev-vdW-DF2's simulation.", "gases_given_off_less_taken_up_per_nm2": {"SiF4(g)": 7.5, "IrF6(g)": -7.5, "IrF4(g)": 0.46, "IrF5(g)": 0.03}, "left_on_each_nm2": {"F*": 13}, "doubt": "For its gases to leave at 400 °C, the model's crowding has to weaken their binding: IrF4's by at least 2.0 eV. On a real face they may stay, or react in another way.", "one_of_its_routes": "IrF6(g) → Ir(s) + 6 F*", "steps": [{"step": "IrF6(g) → IrF6*", "values": "as above"}, {"step": "IrF6* → IrF5* + F*", "values": "as above"}, {"step": "IrF5* → IrF4* + F*", "values": "as above"}, {"step": "IrF4* → IrF3* + F*", "values": "as above"}, {"step": "IrF3* → IrF2* + F*", "values": "as above"}, {"step": "IrF2* → IrF* + F*", "values": "as above"}, {"step": "IrF* → Ir* + F*", "values": "as above"}, {"step": "Ir* → Ir(s)", "values": "as above"}]}, "by_thermodynamics": {"about": "Each reactant's most favourable overall reaction by itself or with the film, whatever its rate, among the calculated solids and this network's gases, by rev-vdW-DF2's free energy at 300 °C.", "IrF6": {"reaction": "11/4 IrSi(s) + IrF6(g) → 5/4 Ir3Si(s) + 3/2 SiF4(g)", "electronic energy, and free energy at 200, 300 and 400 °C with each gas at 1 bar, in eV": {"rev-vdW-DF2": [-11.57, -11.83, -11.89, -11.94], "r²SCAN+rVV10": [-11.94, -12.2, -12.26, -12.31], "optB88-vdW": [-11.6, -11.85, -11.91, -11.96], "RPBE": [-11.08, -11.34, -11.39, -11.45]}, "agreement": "The functionals agree on the sign at 300 °C, where they differ by up to 0.87 eV, or 7% of its mean size."}, "Si2Cl6": {"reaction": "2 IrSi(s) + Si2Cl6(g) → 1/2 Ir4Si5(s) + 3/2 SiCl4(g)", "electronic energy, and free energy at 200, 300 and 400 °C with each gas at 1 bar, in eV": {"rev-vdW-DF2": [-0.34, -0.56, -0.59, -0.63], "r²SCAN+rVV10": [-0.44, -0.66, -0.7, -0.73], "optB88-vdW": [-0.28, -0.49, -0.53, -0.57], "RPBE": [-0.38, -0.59, -0.63, -0.67]}, "agreement": "The functionals agree on the sign at 300 °C, where they differ by up to 0.17 eV, or 28% of its mean size."}, "H2": "none"}, "decomposition_in_the_gas": {"method": "Single points in Gaussian bases in our DFT code, on PBE0-D3(BJ) structures, for the single steps that a search with the learned potential OrbMol-v2 found likeliest. Saddles have transition-state theory's rates, and bonds that break without one a ceiling, from rejoining at every collision. The rates are for 10 Pa of the vapour in 100 Pa of N2, and are forward ones alone, so less is lost where the products rejoin. Surfaces, chains and routes of several steps aren't counted, and can be far faster. Against 5 measured rates of silanes' and aluminium alkyls' eliminations at high pressure, the rates were off by a mean factor of 18.1 in ωB97M-V, 19.8 in PBE0-D3(BJ) and 86.0 in r²SCAN-D4. As free-energy barriers, in ωB97M-V, 8 differences between them of over 0.2 eV (0.68 on average) were 29% off, and 100% had the right sign. So ωB97M-V missed our pass mark (tenfold, with differences under 50% off and 85% right in sign). No transition metal's rate was checked, nor the slowing at low pressure. These rates aren't in the simulation.", "IrF6": {"fastest_at_400_°C": "IrF6 → IrF5 + F", "log10 of a ceiling on the calculated channels' forward rate per second at 200, 300 and 400 °C": {"ωB97M-V": [-12.5, -7.4, -4.0], "PBE0-D3(BJ)": [-14.9, -9.2, -5.4], "r²SCAN-D4": [-21.1, -14.2, -9.4], "ωB97M(2)": [-13.8, -8.3, -4.7], "CCSD(T)": [-13.4, -8.0, -4.5]}}, "Si2Cl6": {"fastest_at_400_°C": "Si2Cl6 → SiCl4 + SiCl2", "log10 of the calculated channels' forward rate per second at 200, 300 and 400 °C": {"ωB97M-V": [-7.2, -3.5, -1.0], "PBE0-D3(BJ)": [-7.7, -3.9, -1.3], "r²SCAN-D4": [-7.7, -4.0, -1.3], "ωB97M(2)": [-8.3, -4.4, -1.7], "CCSD(T)": [-8.8, -4.8, -2.1]}}, "H2": {"fastest_at_400_°C": "H2 → 2 H", "log10 of a ceiling on the calculated channels' forward rate per second at 200, 300 and 400 °C": {"ωB97M-V": [-39.8, -31.6, -25.8], "PBE0-D3(BJ)": [-38.0, -30.1, -24.5], "r²SCAN-D4": [-39.4, -31.3, -25.6], "ωB97M(2)": [-39.8, -31.6, -25.8], "CCSD(T)": [-40.2, -31.9, -26.1]}}}}, "simulated_growth": {"about": "Simulated every 25 °C. Growth is the metal's atoms a nm² in the last cycle, and counts from 0.15. It's unlimited, as in chemical vapour deposition, if it's over 30 or if a dose of the precursor by itself still deposits over a quarter as much after 200 to 1,900 s of it, on the shared steps, which lack any traps or routes that this cycle's add. That deposit may then still be changing, by tenfold or more. What one reactant deposits otherwise is named at about that share, and etching is a net loss of the metal. Such rates assume an endless supply of gas. Self-limited growth needn't be saturated, since the cycle may clear the residues that stop a reactant by itself. A window is where growth is self-limited, the metal's share of the deposit is within 9 at.% of the film's, the precursor doesn't go on depositing with its residues, and no foreign solid is named. One is named only if it's favoured at the end of every dose (in unlimited growth, of the precursor's), among the elements and the incomplete set of compounds, nearly all binary, that were calculated. The face also has to hold over one atom a nm² of each of its foreign elements, even if only in whole ligands, so a solid may be favoured within a window too. Of several, the one that gains most for each of its atoms is named, though another may be more stable. All four functionals put every checked deposition from a halide, a carbonyl or RuO4 too far uphill, by about half of its enthalpy's mean size, so a lack of growth, or etching, may be false even where they agree.", "doubt": "Near or below the simulated amounts of F*, DFT's layers rebuild the face or react, so their saturation is unsure, and a real face may go on reacting.", "rev-vdW-DF2": {"outcomes": {"50 to 150 °C": "no growth of IrSi", "175 to 650 °C": "self-limited growth, off the film's composition"}, "°C": [100, 150, 200, 250, 300, 350, 400], "Ir in a cycle": [0, 0.025, 1.0, 1.3, 1.3, 1.3, 1.4], "Si in a cycle": [0, 0, 0, 0, 0, 0, 0], "Ir from the precursor alone": [0, 0, 0, 0, 0, 0, 0], "at_150_°C_where_the_cycles_give_no_growth": {"left_on_each_nm2": {"F*": 12, "H*": 9.6, "Cl*": 3.6}, "most_limiting_step": "IrF2* + H* → IrF* + HF*, in the dose and purge of IrF6. Its barrier on the bare face is 0.10 eV. Made ten times faster both ways, it raises the growth a few cycles later from 0.025 to 1.3, the most of 15 tried that pile up no residue. Over the last 20 of 200 more cycles the mean growth is 1.3 with that haste, and 0.025 without."}}, "r²SCAN+rVV10": {"outcomes": {"50 to 200 °C": "no growth of IrSi", "225 to 650 °C": "self-limited growth, off the film's composition"}, "°C": [100, 150, 200, 250, 300, 350, 400], "Ir in a cycle": [0, 0, 0, 0.65, 1.3, 1.3, 1.3], "Si in a cycle": [-0.042, 0, 0, 0, 0, 0, 0], "Ir from the precursor alone": [0, 0, 0, 0, 0, 0, 0], "where_the_film_loses_almost_only_Si,_which_can't_last": "75 to 100 °C", "at_200_°C_where_the_cycles_give_no_growth": {"left_on_each_nm2": {"F*": 12, "H*": 10, "Cl*": 3.8}, "most_limiting_step": "F* + H* → HF*, in the dose and purge of IrF6. Its barrier on the bare face is 2.06 eV. Made ten times faster both ways, it raises the growth a few cycles later from 0.0027 to 0.35, the most of 23 tried that pile up no residue. Over the last 20 of 200 more cycles the mean growth is 0.35 with that haste, and 0.0027 without."}}, "optB88-vdW": {"outcomes": {"50 to 200 °C": "no growth of IrSi", "225 to 650 °C": "self-limited growth, off the film's composition"}, "°C": [100, 150, 200, 250, 300, 350, 400], "Ir in a cycle": [0, 0, 0.066, 0.79, 1.3, 1.3, 1.3], "Si in a cycle": [0, 0, 0, 0, 0, 0, 0], "Ir from the precursor alone": [0, 0, 0, 0, 0, 0, 0], "at_200_°C_where_the_cycles_give_no_growth": {"left_on_each_nm2": {"F*": 12, "Cl*": 5.0, "H*": 0.72}, "most_limiting_step": "F* + H* → HF*, in the dose and purge of IrF6. Its barrier on the bare face is 1.86 eV. Made ten times faster both ways, it raises the growth a few cycles later from 0.066 to 0.64, the most of 17 tried that pile up no residue. Over the last 20 of 200 more cycles the mean growth is 0.64 with that haste, and 0.066 without."}}, "RPBE": {"outcomes": {"50 to 150 °C": "no growth of IrSi", "175 to 650 °C": "self-limited growth, off the film's composition"}, "°C": [100, 150, 200, 250, 300, 350, 400], "Ir in a cycle": [0, 0.11, 1.1, 1.3, 1.3, 1.2, 1.2], "Si in a cycle": [0, 0, 0, 0, 0, 0, 0], "Ir from the precursor alone": [0, 0, 0, 0, 0, 0, 0], "at_150_°C_where_the_cycles_give_no_growth": {"left_on_each_nm2": {"F*": 12, "H*": 0.68}, "most_limiting_step": "H2* → 2 H*, in the dose and purge of H2. Its barrier on the bare face is 0.53 eV. Made ten times faster both ways, it raises the growth a few cycles later from 0.11 to 0.65, the most of 8 tried that pile up no residue. Over the last 20 of 200 more cycles the mean growth is 0.65 with that haste, and 0.11 without."}}, "rev-vdW-DF2, if every adsorbate crowds every other": {"50 to 500 °C": "no growth of IrSi", "525 to 650 °C": "self-limited growth, off the film's composition"}, "rev-vdW-DF2, if a metal atom can join or leave the film with one halogen, as at a kink": {"50 to 150 °C": "no growth of IrSi", "175 to 650 °C": "self-limited growth, off the film's composition"}}, "one_simulated_cycle": {"about": "Cycle 6 of rev-vdW-DF2's simulation at 300 °C, on each nm². Only the largest amounts are given.", "doses": [{"dose": "IrF6", "gases_given_off_less_taken_up": {"IrF6(g)": -1.4, "IrF4(g)": 0.087, "HF(g)": 0.017, "IrF5(g)": 0.0053}, "left_after_its_purge": {"F*": 13, "Cl*": 1.6}, "change_in_solids": {"Ir(s)": 1.3}}, {"dose": "Si2Cl6", "gases_given_off_less_taken_up": {"SiF4(g)": 0.45, "Si2Cl6(g)": -0.23}, "left_after_its_purge": {"F*": 11, "Cl*": 2.9}, "change_in_solids": {}}, {"dose": "H2", "gases_given_off_less_taken_up": {"HF(g)": 6.0, "H2(g)": -3.7, "HCl(g)": 1.4}, "left_after_its_purge": {"F*": 5.1, "Cl*": 1.6}, "change_in_solids": {}}]}, "simulated_window_up_to_400_°C": {"rev-vdW-DF2": "none", "r²SCAN+rVV10": "none", "optB88-vdW": "none", "RPBE": "none", "agreement": "No functional has one.", "rev-vdW-DF2, if every adsorbate crowds every other": "none", "rev-vdW-DF2, if the steps whose tops weren't found have no barrier": "none", "rev-vdW-DF2, if a metal atom can join or leave the film with one halogen, as at a kink": "none", "self-limited growth, without the window's other conditions": {"rev-vdW-DF2": "175 to 400 °C", "r²SCAN+rVV10": "225 to 400 °C", "optB88-vdW": "225 to 400 °C", "RPBE": "175 to 400 °C"}}}